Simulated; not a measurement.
{"step": "SiClN(C(CH3)(NCH3))(CH3)* → Me-amd* + SiCl*", "abbreviations": {"Me-amd": "N,N'-dimethylacetamidinate, C4H9N2"}, "face": "CoSi(100)", "about": "Part of a network of reactions for the thermal atomic layer deposition of CoSi on itself. The slab was cut from the crystal at rev-vdW-DF2's lattice (a = 4.419 Å), and is 7.5 Å thick, with its lowest 50% of atoms held and Co and Si outermost. In rev-vdW-DF2 it had the lowest surface energy, by only 1 to 3%, of 29 endings of 6 low-index faces that aren't polar, each in its smallest cell, at chemical potentials midway between those of the film's equilibria with its two neighbouring solids. In rev-vdW-DF2's tests of this slab with Cl, CO and an adatom, a finer k-mesh than the energies' moved an energy of adsorption by up to 0.008 eV (0.5%), a wider cell (where the site was the same) by 0.005 eV (0.3%), and more held layers by 0.01 eV (0.7%), where the percentages are of those energies' mean size. The clean slab has no moment in rev-vdW-DF2, but r²SCAN+rVV10 has a magnetic state that is 20 meV an atom lower, which isn't used.", "method": "Plane-wave PAW DFT in our DFT code. rev-vdW-DF2 made the structures and vibrations, from starts that learned potentials proposed, and r²SCAN+rVV10, optB88-vdW and RPBE are single points on those structures. optB88-vdW is close kin to rev-vdW-DF2, so their agreement shows little, and RPBE has no dispersion, so it binds large fragments too weakly. A star marks what is adsorbed. Each fragment is alone in its cell on a clean face, where a film that grows is crowded and rough. Energies are electronic, with no zero-point energy unless they say so. The slab is Co48Si48, with its lowest 48 atoms held, in a cell of 1.17 nm² by 25 Å, with a dipole correction. Its k-mesh is 2×2 shifted for structures and 3×3 for energies, which are extrapolated from a Gaussian smearing of 0.2 eV. Each energy had a search for lower electronic states. rev-vdW-DF2's also tested for a magnet, and the other methods have spin only where it found one. Wavenumbers are with the slab held still, so by the reduced mass the stretch of a bond to one of its atoms is too low, by up to about half where that atom is much the lighter. Reactants and products are each at their lowest found, and apart, from runs that aren't among those timed here. Atoms count as bonded within 1.22 times the sum of their covalent radii plus 0.1 Å, and hollows of different stacking aren't told apart.", "search": "The learned potential PET-MAD began 18 scans and 40 guesses with the bonds half made, and refined the lowest, which it also tried at 24 other places. Another learned potential climbed from 32 copies of the lowest tops. DFT tried 2 of the lowest paths, and a lower one may exist. Moves between sites and conformers are taken to be faster than the step. One calculator jumped between all these structures, which is the likely cause of any warning on its trajectory's energy.", "known_errors": ["Against 15 barriers of small molecules on Ru, Rh, Ir and NiAl, derived from measurements (three are those of functionals that match molecular beams, one of them RPBE), the mean absolute error was 0.41 eV (46% of the mean size) in rev-vdW-DF2, 0.50 (55%) in r²SCAN+rVV10, 0.35 (39%) in optB88-vdW and 0.16 (18%) in RPBE. On average rev-vdW-DF2 put the 7 from the gas 0.56 eV (77%) too low, the 5 splittings on the surface 0.29 eV (31%) too low and the 3 recombinations 0.28 eV (22%) too high. In rev-vdW-DF2, 29 differences between them of over 0.2 eV (0.87 on average) were 58% off, and 86% had the right sign. So rev-vdW-DF2 missed our pass mark (0.2 eV and 25%, with differences under 50% off and 85% right in sign). RPBE met it. Trends between faces are barely tested. No measured case had a halogen, a precursor or a large ligand, or was on Mo or a silicide.", "A random 162 steps were searched again on PET-MAD alone, about three times as hard and from another seed. In rev-vdW-DF2 its top was over 0.1 eV lower (about 14% of a typical barrier) in 24, and that much higher in 11. Only 10 of the lower ones were converged saddles that lead to the products, and those were at most 0.5 eV lower.", "As a test of the program alone, VASP made r²SCAN+rVV10 single points on the same structures for 1099 steps of smaller fragments without spin. Its barriers differed from our DFT code's by a mean 0.004 eV (0.6% of their mean size), and by at most 0.03."], "outcome": "The top is a saddle that was converged on DFT's forces, with a negative curvature along its mode. DFT relaxations from its two sides gave the structures before and after it. Those could stop at 0.05 eV/Å, so either may be a shelf and no true minimum.", "top_above_the_reactants_eV": {"rev-vdW-DF2": 0.02, "r²SCAN+rVV10": 0.04, "optB88-vdW": 0.01, "RPBE": 0.01, "range": "0.03 eV, of values near zero (0.03 eV without RPBE)"}, "reaction_energy_eV": {"rev-vdW-DF2": -0.33, "r²SCAN+rVV10": -0.26, "optB88-vdW": -0.35, "RPBE": -0.43, "range": "0.17 eV, 50% of their mean size (0.09 eV without RPBE)", "signs": "agree"}, "rates": {"about": "By transition-state theory, at kT/h over the highest in free energy of the top and the two sides, with no tunnelling, diffusion or count of equivalent paths. Where two fragments meet, a constant is per site, and is to be multiplied by both coverages. The adsorbate's atoms vibrate harmonically on a rigid slab, with imaginary modes and those under 50 cm⁻¹ raised to that, which understates the entropy of what is loosely bound.", "°C": [200, 300, 400], "forward": {"rev-vdW-DF2_zero_point_change_to_the_top_eV": -0.01, "rev-vdW-DF2_prefactor_over_the_top_at_300_°C_per_s": "3.9e+12", "log10_rate_constant_per_s": {"rev-vdW-DF2": [12.5, 12.5, 12.6], "r²SCAN+rVV10": [12.3, 12.4, 12.4], "optB88-vdW": [12.6, 12.6, 12.6], "RPBE": [12.6, 12.6, 12.6], "range": [0.3, 0.2, 0.2], "range_without_RPBE": [0.3, 0.2, 0.2]}}, "backward": {"rev-vdW-DF2_zero_point_change_to_the_top_eV": 0.02, "rev-vdW-DF2_prefactor_over_the_top_at_300_°C_per_s": "1.1e+12", "log10_rate_constant_per_s": {"rev-vdW-DF2": [8.2, 8.9, 9.3], "r²SCAN+rVV10": [8.7, 9.3, 9.7], "optB88-vdW": [8.1, 8.8, 9.2], "RPBE": [7.2, 8.0, 8.6], "range": [1.5, 1.3, 1.1], "range_without_RPBE": [0.6, 0.5, 0.5]}}}, "in_rev-vdW-DF2": {"apart": {"SiClN(C(CH3)(NCH3))(CH3)*": "N to 1 Co; N to 1 Si; Si to 2 Co and 2 Si", "Me-amd*": "N to 1 Co; N to 1 Si", "SiCl*": "Si to 2 Co and 3 Si; Cl to 1 Co"}, "along_the_path": {"before": {"eV_against_the_top_on_the_structures_mesh": -0.02, "parting_N11–Si16_Å": 2.05, "bonded": "N to 1 Co; N to 1 Si; Si to 2 Co and 2 Si"}, "top": {"eV_against_the_top_on_the_structures_mesh": 0.0, "parting_N11–Si16_Å": 2.33, "bonded": "N to 1 Co; N to 1 Si; Si to 2 Co and 2 Si"}, "after": {"eV_against_the_top_on_the_structures_mesh": -0.3, "parting_N11–Si16_Å": 3.59, "bonded": "N to 1 Co; N to 1 Si; Si to 3 Co and 2 Si"}}, "at_the_top": {"bonds_to_the_slab_Å": {"N5–Co(s)": [1.94], "N11–Si(s)": [1.91], "Si16–Co(s)": [2.14, 2.29], "Si16–Si(s)": [2.55, 2.72]}, "own_bonds_Å": {"C1–N5": 1.47, "N5–C6": 1.31, "C6–C7": 1.5, "C6–N11": 1.39, "N11–C12": 1.47, "N11–Si16": 2.33, "Si16–Cl17": 2.12}, "bader_charge_e": -0.36, "bader_charges_e": {"C1": 0.31, "N5": -1.11, "C6": 0.97, "C7": 0.02, "N11": -1.38, "C12": 0.3, "Si16": 1.02, "Cl17": -0.74}, "work_function_eV": {"clean": 4.79, "with_it": 3.83}, "d_band_centre_of_the_bonded_atoms_when_clean_eV": -1.15, "largest_move_of_a_slab_atom_Å": 0.19, "wavenumbers_cm-1": "80i 57 73 96 107 120 132 143 183 189 213 240 250 263 287 339 378 427 519 525 564 622 802 952 1002 1019 1078 1092 1108 1122 1146 1291 1352 1381 1397 1410 1421 1432 1436 1452 1464 1551 2913 2931 2951 2987 3004 3016 3022 3035 3078", "structure_Å": "C1 0.00 0.00 2.74; H2 0.12 0.66 3.62; H3 0.86 0.15 2.08; H4 0.01 -1.06 3.07; N5 -1.22 0.32 1.99; C6 -2.31 0.60 2.67; C7 -2.43 0.39 4.15; H8 -3.37 -0.13 4.39; H9 -1.61 -0.21 4.54; H10 -2.45 1.36 4.68; N11 -3.38 1.16 1.99; C12 -4.68 1.23 2.70; H13 -4.58 1.74 3.66; H14 -5.37 1.81 2.08; H15 -5.10 0.22 2.84; Si16 -2.76 3.31 1.32; Cl17 -1.80 3.80 3.14; Co(s) -1.17 0.24 0.06; Si(s) -3.38 1.16 0.09; Co(s) -1.85 2.80 -0.72; Si(s) -2.86 5.12 -0.71; Co(s) -4.37 3.52 -0.07"}}, "run_times": ["a search for a fragment's poses with the learned potential PET-MAD (113 atoms): 1,084 s on 16 vCPUs (AMD EPYC).", "a search for a step's saddles with the learned potential PET-MAD (113 atoms): 2,171 s on 16 vCPUs (Intel Xeon).", "rev-vdW-DF2 search for a saddle and its ends in our DFT code, with the learned potential PET-MAD choosing the steps (113 atoms): 601 s on 16 vCPUs (AMD EPYC).", "rev-vdW-DF2 relaxation of a slab in our DFT code (96 atoms): 26 s on 16 vCPUs (AMD EPYC).", "rev-vdW-DF2 single point on a slab in our DFT code, with a search for lower electronic states, 3 runs (96 to 113 atoms): 18 to 673 s each on 16 vCPUs (AMD EPYC, Intel Xeon).", "r²SCAN+rVV10 single point on a slab in our DFT code, with a search for lower electronic states, 2 runs (96 to 113 atoms): 173 to 212 s each on 16 vCPUs (AMD EPYC).", "optB88-vdW single point on a slab in our DFT code, with a search for lower electronic states, 2 runs (96 to 113 atoms): 42 to 52 s each on 16 vCPUs (AMD EPYC).", "RPBE single point on a slab in our DFT code, with a search for lower electronic states, 2 runs (96 to 113 atoms): 36 to 84 s each on 16 vCPUs (AMD EPYC).", "searches for saddles and their ends with a learned potential, and not DFT (113 atoms): 25 s on one shared H100.", "rev-vdW-DF2 force constants of an adsorbate by finite differences in our DFT code, 3 runs (113 atoms): 487 to 980 s each on 16 vCPUs (AMD EPYC, Intel Xeon)."]}